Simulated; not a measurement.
{"formula": "C36H36N2Si2", "space_group": "P-1", "property": "effective masses", "method": {"name": "r²SCAN+rVV10 without spin–orbit coupling or phonons, as the bare bands' conductivity masses, averaged over each edge's carriers at 300 K", "program": "The DFT code and BoltzTraP2 26.3.1"}, "notes": ["A carrier's mass is the harmonic mean over directions.", "The distance to the next band is the least at one k-point, among the states within 0.1 eV of the edge.", "A density-of-states mass gives the effective density of states at 300 K, and can lie under the conductivity mass where a band isn't parabolic.", "Values are capped at 50 mₑ. A heavier mass is only rough, and the interpolation's noise can make it far too light.", "Coordinates of k are in the reciprocal axes of the conventional cell."], "caution": "The crystal's structure or ground state is in some doubt; see the notes after the results.", "structure": {"cell": {"a": 5.808, "b": 7.767, "c": 17.565, "alpha": 99.81, "beta": 95, "gamma": 105.02}, "sites": [["N", "2i", 0.1348, 0.1195, 0.3629], ["H", "2i", 0.0626, 1.0052, 0.909], ["H", "2i", 0.0942, 0.4174, 0.1636], ["H", "2i", 0.1537, 0.1974, 0.9861], ["H", "2i", 0.1937, 0.7181, 0.5907], ["H", "2i", 0.1211, 0.602, 0.0659], ["H", "2i", 0.2202, 0.7182, -0.0082], ["H", "2i", 0.2905, 0.0986, 0.3474], ["H", "2i", 0.2654, 0.223, 0.2342], ["H", "2i", 0.2014, 0.6111, 0.4287], ["H", "2i", 0.2832, 0.0158, 0.9868], ["H", "2i", 0.2884, 0.0748, 0.6917], ["H", "2i", 0.3091, 0.7252, 0.3092], ["H", "2i", 0.3663, 0.5208, 0.6614], ["H", "2i", 0.2932, 0.9142, 0.1976], ["H", "2i", 0.3127, 0.525, 0.0036], ["H", "2i", 0.3803, 0.0597, 0.1317], ["H", "2i", 0.4105, 0.9353, 0.7883], ["H", "2i", 0.4996, 0.6982, 0.547], ["Si", "2i", 0.4595, 0.2041, 0.8952], ["C", "2i", 0.0278, 0.386, 0.2168], ["C", "2i", 0.0413, 0.2334, 0.3255], ["C", "2i", 0.0639, 0.0627, 0.4315], ["C", "2i", 0.1358, 0.6907, 0.6454], ["C", "2i", 0.1243, 0.2765, 0.2564], ["C", "2i", 0.1542, 0.5412, 0.7554], ["C", "2i", 0.1663, 0.0549, 0.5698], ["C", "2i", 0.2312, 0.58, 0.6849], ["C", "2i", 0.2171, 0.0961, 0.9492], ["C", "2i", 0.2297, 0.1193, 0.5003], ["C", "2i", 0.2549, 0.4327, 0.7978], ["C", "2i", 0.275, 0.6459, 0.0353], ["C", "2i", 0.3401, 0.3404, 0.8356], ["C", "2i", 0.3385, 0.1159, 0.6383], ["C", "2i", 0.3766, 0.7052, 0.4301], ["C", "2i", 0.4429, 0.9751, 0.1681], ["C", "2i", 0.4377, 0.7711, 0.3621], ["C", "2i", 0.4593, 0.2441, 0.5038]], "relaxed_in": "r²SCAN+rVV10", "starting_structure": "a measured one from the Crystallography Open Database"}, "values": {"electron_mass_mₑ": 3.1, "electron_masses_by_direction_mₑ": {"along a": 1.0, "at 12° from the normal to the ac plane": "over 50", "normal to the ab plane": "over 50"}, "electron_density_of_states_mass_mₑ": 5.2, "effective_density_of_conduction_states_at_300_K_per_cm3": 3e+20, "conduction_bottom_at": "zone-boundary point k = (0.5, 0, 0)", "distance_to_the_next_conduction_band_eV": 1.26, "hole_mass_mₑ": "over 50", "hole_masses_by_direction_mₑ": {"at 3° from b": 35, "at 4° from the normal to the bc plane": "over 50", "at 12° from the normal to the ab plane": "over 50"}, "hole_density_of_states_mass_mₑ": 14, "effective_density_of_valence_states_at_300_K_per_cm3": 1.3e+21, "valence_top_at": "zone-boundary point k = (0, 0.5, 0)", "distance_to_the_next_valence_band_eV": 0.3}, "ground_state": {"method": "r²SCAN+rVV10", "program": "dft", "energy_above_hull_meV_per_atom": 209, "magnetic_order": "none"}, "notes_on_the_results": {"notes": ["Electrons, whose edge lies at the zone-boundary point k = (0.5, 0, 0): 1.02 mₑ along a, 310 at 12° from the normal to the ac plane and 13000 normal to the ab plane, with a harmonic mean of 3.06. Their density-of-states mass, with all bands and valleys, is 5.23 mₑ. At the edge's own wavevector, the next band lies 1.43 eV higher. Among the states within 0.1 eV of the edge, that vertical distance falls to about 1.26 eV.", "Holes, whose edge lies at the zone-boundary point k = (0, 0.5, 0): 35.4 mₑ at 3° from b, 220 at 4° from the normal to the bc plane and 660 at 12° from the normal to the ab plane, with a harmonic mean of 88. Their density-of-states mass, with all bands and valleys, is 13.9 mₑ. At the edge's own wavevector, the next band lies 0.43 eV lower. Among the states within 0.1 eV of the edge, that vertical distance falls to about 0.30 eV.", "The remaining notes are on the crystal's structure and ground state.", "Its volume ends 7% smaller and its cell's c ends 7% shorter than in the measured structure from which it began. The calculation leaves out thermal and zero-point expansion.", "In our tests on crystals of molecules, so narrow a gap in r²SCAN+rVV10 was typically 25 to 40% narrower than HSE06's, which may itself be too narrow."], "on_the_method": {"known_error": "We have no test on crystals of molecules or on bands as narrow as its electrons' and holes', whose masses depend strongly on the functional, and whose real carriers often hop as small polarons."}}, "run_times": {"this_property": ["r²SCAN+rVV10 single point with band energies, 6 runs (76 atoms, 16 k-points): from 9 s (bands at 1 k-point) to 74 s (bands at 320 k-points) on 16 vCPUs (AMD EPYC), summing to 4.1 min.", "BoltzTraP2, band interpolation and Boltzmann transport (76 atoms, 3 bands, 310 irreducible k-points): 3 s on 4 vCPUs (AMD EPYC).", "Together these used 66 vCPU-minutes."]}}